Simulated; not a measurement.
{"title": "On fluorinated α-Al₂O₃(0001), with 15.3 F per nm², one Al atom takes 3 Me₂amd in exchange for the surface's halide", "sort": "ligand exchange", "process": "A model of a step in thermal atomic layer etching. Materials and reagents are varied systematically, so this pair needn't be a known or workable etch.", "surface": "fluorinated α-Al₂O₃(0001), with 15.3 F per nm². The reacting atom is one of the top Al atoms, chosen for its bonds to F. It starts with 3 O and 3 F as neighbours, of which no F is terminal.", "notation": "Each energy is that of its equation's right side less the left, so it's negative where energy is released. What isn't in square brackets is a gas. Me₂amd is N,N'-dimethylacetamidinate.", "series": [{"series": "On fluorides and fluorinated surfaces, a metal atom takes 3 Me₂amd in exchange for the surface's halide", "what_changes": "the surface", "here": "fluorinated α-Al₂O₃(0001), with 15.3 F per nm²"}, {"series": "On surfaces of Al₂O₃ that end in a halide, a metal atom takes 3 Me₂amd in exchange for the surface's halide", "what_changes": "the face or the site", "here": "fluorinated α-Al₂O₃(0001), with 15.3 F per nm²"}, {"series": "On fluorinated α-Al₂O₃(0001), with 15.3 F per nm², one Al atom takes 3 of an anionic ligand in exchange for the surface's halide", "what_changes": "the ligand", "here": "Me₂amd"}, {"series": "On fluorinated α-Al₂O₃(0001), with 15.3 F per nm², one Al atom takes one Me₂amd after another", "what_changes": "their number", "here": 3}, {"series": "On fluorides and fluorinated surfaces, a metal atom takes as many Me₂amd as its valence", "what_changes": "the surface", "here": "fluorinated α-Al₂O₃(0001), with 15.3 F per nm²"}], "method": {"slab": "The slab was cut from the bulk crystal, with 4 Al–O₃–Al layers, of which the lowest is held. Each outer Al and its three O were replaced by three F. Its back has the same ending, which is held too. For this record DFT relaxed all but the 28 held atoms of the slab's 126 (Al₄₂O₄₂F₄₂), in a periodic cell of 12.58 by 12.58 Å at 120° (1.37 nm²) that is 25 Å high.", "dft": "Plane-wave PAW DFT in our DFT code, with a cutoff of 570 eV (around which the plane waves fade out), the Γ point alone, Gaussian smearing of 0.02 eV and a dipole correction. Each gas is one molecule in a box, at the same cutoff. Structures were converged on r²SCAN+rVV10's own forces, to 0.03 eV/Å unless a doubt says otherwise, by our optimiser, in which a learned potential only chooses the next point. Each energy is then a single point with a search for lower electronic states, magnetic ones included. The values in HSE06-D3(BJ), rev-vdW-DF2, RPBE and ωB97M-V are such single points on r²SCAN+rVV10's structures, and not those methods' own minima or saddles. RPBE has no dispersion term, so can put a state that dispersion binds, as it does a large adsorbed molecule, far too high.", "search": "Each changed surface was searched with the potential PET-MAD-S 1.6, learned from r²SCAN without spin, with D3(BJ) added, in 432 to 480 relaxations from random starts, short hot dynamics, ligands placed anew and hops of anions. Only forms in which every ligand is whole and bonded to the reacting atom, and no other metal atom has moved by over 1.6 Å, were counted. Those counts include a deeper search, from new starts and with more moves of anions, for the surface with 2 Me₂amd on its Al atom and 2 F fewer, the surface with 3 Me₂amd on its Al atom and 3 F fewer and the surface without its Al atom and 3 F. The vacancy was also searched without the limit on moves, which gained 0.1 eV at most. More starts were then made from these states' forms and their relatives' (with other ligands, or more or fewer, on this slab or a like one), and most were first relaxed and ranked with a second learned potential. Such a start led DFT to the given form of [the surface with 3 Me₂amd on its Al atom and 3 F fewer]. This record's counts and times leave out that ranking, and the starts that weren't kept. Molecules' shapes and spins were searched with the learned potential OrbMol-v2. DFT relaxed the lowest one or few of each, and its own lowest is given. A lower form may exist."}, "known_errors": ["This sort missed our check against the temperatures at which chlorosilanes and TiCl₄ begin to etch fluoride powders, which tests only an order. Over 17 cases, the energy of an atom's whole removal from one flat face in r²SCAN+rVV10 put 28 of 38 like pairs (74%) in the measured order, where the mark was 75% and chance gives 50%. Those cases rest on seven slabs, and no other ligand or sort of surface was tested.", "A search with twice the effort and another seed led DFT to a form of one of the changed surfaces over 0.1 eV lower in 11 of 46 repeated cases (by up to 1.33 eV). Those repeats were made without any deeper search. On halides, slabs with 1.5 to 2.1 times the atoms changed 12 cases' energies by 0.076 eV on average (2.1% of their mean size), and by at most 0.22. VASP, on the same structures and where it found the same total moments, changed 26 cases' energies by 0.035 eV on average (1.3% of their mean size), and by at most 0.18. A finer k-mesh changed 24 cases' energies by 0.007 eV on average (0.2% of their mean size), and by at most 0.08.", "With two or more ligands on the atom, one search alone can miss a far lower form. ", "Molecules and crystals passed our check of the changes between like cases, against measured or tabulated enthalpies, which include the vibrations that these energies lack. r²SCAN+rVV10's mean errors, with their shares of the enthalpies' mean size, were 0.17 eV (5%) for 19 sublimations of halides, 0.10 eV (9%) for 13 gaseous dimers and adducts, 0.31 eV (33%) for 9 gas reactions that each exchange two to four F for Cl (half of it from InF₃ alone) and 0.33 eV (35%) for 4 reactions that form gaseous acetylacetonates. In the first two groups its values mostly lie above the enthalpies. On r²SCAN+rVV10's structures the four shares were 4, 8, 50 and 52% in HSE06-D3(BJ); 11, 10, 39 and 46% in rev-vdW-DF2; 43, 42, 41 and 53% in RPBE; 4, 5, 35 and 24% in ωB97M-V.", "Energies are electronic ones, extrapolated to no smearing, with no zero-point, thermal or entropy terms and no spin–orbit coupling. They hold for this slab and coverage, and the slab's size wasn't varied for this case.", "These are differences between minima. No barrier was calculated, nor any decomposition of the ligands, and each gas is the one written molecule, though some would condense or form larger ones."], "doubts": ["Its metal atoms are sixfold, under a closed layer of bridging F, so it's probably far less reactive than a rough fluorinated surface."], "values": [{"quantity": "energy to take up the last ligand from its acid", "definition": "[the surface with 2 Me₂amd on its Al atom and 2 F fewer] + H(Me₂amd) → [the surface with 3 Me₂amd on its Al atom and 3 F fewer] + HF", "eV": {"r²SCAN+rVV10": 1.61, "HSE06-D3(BJ)": 1.57, "rev-vdW-DF2": 1.55, "ωB97M-V": 1.46}}, {"quantity": "energy for the atom to leave with its ligands", "definition": "[the surface with 3 Me₂amd on its Al atom and 3 F fewer] → [the surface without its Al atom and 3 F] + Al(Me₂amd)₃", "eV": {"r²SCAN+rVV10": 1.36, "HSE06-D3(BJ)": 1.35, "rev-vdW-DF2": 1.05, "ωB97M-V": 1.59}}, {"quantity": "energy for the atom to leave as its plain halide", "definition": "[the starting surface] → [the surface without its Al atom and 3 F] + AlF₃", "eV": {"r²SCAN+rVV10": 4.86, "HSE06-D3(BJ)": 4.6, "rev-vdW-DF2": 4.01, "RPBE": 2.45, "ωB97M-V": 4.67}, "agreement": "The 4 methods with dispersion agree on the sign, and span 0.85 eV, or 17% of r²SCAN+rVV10's value. RPBE, without dispersion, has the same sign as r²SCAN+rVV10."}, {"quantity": "energy of the whole removal from this site", "definition": "[the starting surface] + 3 H(Me₂amd) → [the surface without its Al atom and 3 F] + Al(Me₂amd)₃ + 3 HF", "eV": {"r²SCAN+rVV10": 5.79, "HSE06-D3(BJ)": 5.33, "rev-vdW-DF2": 4.93, "RPBE": 4.0, "ωB97M-V": 5.61}, "agreement": "The 4 methods with dispersion agree on the sign, and span 0.86 eV, or 15% of r²SCAN+rVV10's value. RPBE, without dispersion, has the same sign as r²SCAN+rVV10."}], "notes": ["With 2 Me₂amd, the Al atom has moved 3.0 Å from its site, and is already partly removed.", "In the search for the surface with 3 Me₂amd on its Al atom and 3 F fewer, the learned potential met a form 0.13 eV below the given one, in which a ligand was no longer bonded to the reacting atom, and which DFT didn't calculate. That form was passed over, so the state may be metastable.", "With 3 Me₂amd, the Al atom has moved 5.2 Å from its site, and is already partly removed."], "states": {"about": "All of these are r²SCAN+rVV10's, unless a key names another method. An atom's number is its place in the cell, and a bonded neighbour is any atom within about 1.3 times the sum of the covalent radii. A slab's gap and edges are those of the whole thin slab at its k-points, surface states and underside included, so they aren't the material's own. Where a molecule has no bound empty level, its LUMO is a state of its box. The dipole is the whole cell's, and is positive where its positive end is on top. Numbers differ from state to state. Positions are those of the reacting atom, its ligands and their bonded neighbours, or of the atoms around a vacancy, with the vacuum along +z.", "each": [{"state": "the starting surface", "formula": "Al₄₂O₄₂F₄₂", "bonded_neighbours_Å": {"Al104": "F113 1.76, F116 1.76, F120 1.76, O79 1.92, O74 1.92, O73 1.92"}, "bonds_that_tie_it_to_the_surface_Å": {"Al104": [1.76, 1.76, 1.76, 1.92, 1.92, 1.92]}, "bader_charges_e": {"Al104": 2.62}, "gap_eV": {"r²SCAN+rVV10": 7.71, "HSE06-D3(BJ)": 8.7}, "band_edges_from_the_vacuum_eV": {"r²SCAN+rVV10": {"highest_filled": -9.32, "lowest_empty": -1.61}, "HSE06-D3(BJ)": {"highest_filled": -10.19, "lowest_empty": -1.5}}, "dipole_e_Å": -0.04, "positions_Å": "O73 1.11 0.96 10.24; O74 0.28 -1.44 10.24; O79 -1.39 0.48 10.24; Al104 0.00 0.00 11.48; F113 1.52 -0.31 12.31; F116 -1.03 -1.15 12.31; F120 -0.49 1.47 12.31"}, {"state": "the surface with 2 Me₂amd on its Al atom and 2 F fewer", "formula": "Al₄₂C₈H₁₈N₄O₄₂F₄₀", "other_starts_relaxed_by_dft_lie_higher_by_eV": [0.05, 0.05], "bonded_neighbours_Å": {"Al104": "F113 1.77, N129 1.93, N140 1.94, N125 1.94, N144 1.94, C127 2.35, C142 2.35"}, "bonds_that_tie_it_to_the_surface_Å": {"Al104": [1.77]}, "ligands'_bonds_to_metal_atoms_Å": ["Me₂amd: N125–Al104 1.94, C127–Al104 2.35, N129–Al104 1.93", "Me₂amd: N140–Al104 1.94, C142–Al104 2.35, N144–Al104 1.94"], "rise_from_its_starting_place_Å": 2.71, "bader_charges_e": {"Al104": 2.56, "N125": -1.46, "N129": -1.46, "N140": -1.46, "N144": -1.45, "sum over the ligands": -1.59}, "gap_eV": {"r²SCAN+rVV10": 4.03, "HSE06-D3(BJ)": 4.73}, "dipole_e_Å": 1.32}, {"state": "the surface with 3 Me₂amd on its Al atom and 3 F fewer", "formula": "Al₄₂C₁₂H₂₇N₆O₄₂F₃₉", "other_starts_relaxed_by_dft_lie_higher_by_eV": [0.42, 0.48, 0.52, 0.97], "bonded_neighbours_Å": {"Al104": "N154 1.91, N143 1.91, N128 1.92, N139 1.98, N124 2.02, C141 2.36, C126 2.39"}, "bonds_that_tie_it_to_the_surface_Å": {"Al104": "none"}, "ligands'_bonds_to_metal_atoms_Å": ["Me₂amd: N124–Al104 2.02, C126–Al104 2.39, N128–Al104 1.92", "Me₂amd: N139–Al104 1.98, C141–Al104 2.36, N143–Al104 1.91", "Me₂amd: N154–Al104 1.91, N158–Al95 2.02"], "rise_from_its_starting_place_Å": 3.66, "bader_charges_e": {"Al104": 2.54, "N124": -1.42, "N128": -1.45, "N139": -1.44, "N143": -1.46, "N154": -1.43, "N158": -1.38, "sum over the ligands": -2.42}, "gap_eV": {"r²SCAN+rVV10": 4.0, "HSE06-D3(BJ)": 4.36}, "band_edges_from_the_vacuum_eV": {"r²SCAN+rVV10": {"highest_filled": -4.36, "lowest_empty": -0.36}, "HSE06-D3(BJ)": {"highest_filled": -4.92, "lowest_empty": -0.57}}, "dipole_e_Å": 1.66}, {"state": "H(Me₂amd)", "formula": "C₄H₁₀N₂", "other_starts_relaxed_by_dft_lie_higher_by_eV": [0.05], "bonded_neighbours_Å": {"H1": "N2 1.00"}, "bader_charges_e": {"H1": 0.39, "N6": -1.24}}, {"state": "HF", "formula": "HF", "bonded_neighbours_Å": {"H1": "F2 0.92"}, "bader_charges_e": {"H1": 0.72, "F2": -0.72}}, {"state": "the surface without its Al atom and 3 F", "formula": "Al₄₁O₄₂F₃₉", "bonded_neighbours_Å": {"O74": "Al96 1.75, Al70 1.79, Al62 1.88", "O79": "Al92 1.75, Al69 1.79, Al62 1.88", "O73": "Al95 1.75, Al67 1.79, Al62 1.88", "Al96": "O74 1.75, O78 1.82, O83 1.86, F112 1.85, F118 1.86", "Al92": "O79 1.75, O76 1.82, O82 1.86, F106 1.85, F116 1.86", "Al95": "O73 1.75, O81 1.82, O88 1.86, F115 1.85, F111 1.86", "F116": "Al103 1.78, Al92 1.86", "F111": "Al99 1.78, Al95 1.86"}, "gap_eV": {"r²SCAN+rVV10": 6.72, "HSE06-D3(BJ)": 7.78}, "dipole_e_Å": 0.28, "positions_Å": "O73 7.45 11.89 10.23; O74 6.58 9.39 10.23; O79 4.84 11.39 10.23; Al92 4.46 12.93 10.98; Al95 8.96 11.46 10.98; Al96 5.44 8.29 10.98; F111 8.82 12.80 12.26; F116 3.37 12.13 12.26"}, {"state": "Al(Me₂amd)₃", "formula": "AlC₁₂H₂₇N₆", "bonded_neighbours_Å": {"Al1": "N32 1.99, N6 1.99, N17 1.99, N2 1.99, N36 1.99, N21 1.99, C4 2.42, C34 2.42, C19 2.42"}, "bader_charges_e": {"Al1": 2.55, "N2": -1.42, "N6": -1.42, "N17": -1.42, "N21": -1.42, "N32": -1.42, "N36": -1.42}, "homo_lumo_gap_eV": {"r²SCAN+rVV10": 4.02, "HSE06-D3(BJ)": 4.25}, "positions_Å": "Al1 10.33 9.35 9.61; N2 10.95 10.86 10.74; C3 11.96 11.88 10.86; C4 10.08 10.56 11.69; C5 9.90 11.29 12.98; N6 9.37 9.49 11.34; C7 8.26 9.01 12.12; H8 12.56 11.87 9.96; H9 12.64 11.71 11.71; H10 11.54 12.89 10.97; H11 8.88 11.66 13.06; H12 10.06 10.61 13.82; H13 10.59 12.13 13.07; H14 7.45 9.74 12.21; H15 8.55 8.72 13.14; H16 7.85 8.13 11.63; N17 11.86 9.25 8.34; C18 12.35 9.67 7.06; C19 12.45 8.31 9.07; C20 13.76 7.68 8.71; N21 11.71 8.02 10.13; C22 12.15 7.15 11.19; H23 13.37 10.07 7.10; H24 12.34 8.86 6.32; H25 11.70 10.46 6.68; H26 13.68 7.20 7.73; H27 14.07 6.95 9.44; H28 14.53 8.45 8.62; H29 11.36 7.12 11.95; H30 12.32 6.12 10.86; H31 13.06 7.49 11.68; N32 9.02 10.31 8.46; C33 8.49 11.59 8.10; C34 8.47 9.17 8.08; C35 7.32 9.08 7.13; N36 9.08 8.14 8.65; C37 8.80 6.76 8.33; H38 8.47 11.76 7.02; H39 7.47 11.75 8.47; H40 9.12 12.37 8.54; H41 6.46 9.64 7.52; H42 7.01 8.06 6.94; H43 7.58 9.55 6.17; H44 9.49 6.14 8.90; H45 7.78 6.46 8.60; H46 8.95 6.52 7.27"}, {"state": "AlF₃", "formula": "AlF₃", "bonded_neighbours_Å": {"Al1": "F4 1.63, F3 1.63, F2 1.63"}, "bader_charges_e": {"Al1": 2.6, "F4": -0.87}}]}, "run_times": ["r²SCAN+rVV10 relaxation in our DFT code, with the learned potential PET-MAD choosing the steps, 11 runs (122 to 168 atoms): 31 to 154 s each on 16 vCPUs (AMD EPYC, AMD EPYC 9755, Intel Xeon).", "r²SCAN+rVV10 single point in our DFT code, with a search for lower electronic states, 11 runs (122 to 168 atoms): 44 to 267 s each on 16 vCPUs (AMD EPYC, AMD EPYC 9755, Intel Xeon).", "search for low forms with the learned potential PET-MAD and D3(BJ), 9 runs (122 to 168 atoms): 1,306 to 5,535 s each on 16 vCPUs (AMD EPYC, Intel Xeon).", "search for low forms with the learned potential PET-MAD and D3(BJ) (126 atoms): 1,660 s on 32 vCPUs (Intel Xeon).", "rev-vdW-DF2 single point in our DFT code, with a search for lower electronic states, 5 runs (122 to 168 atoms): 33 to 91 s each on 16 vCPUs (AMD EPYC, AMD EPYC 9755, Intel Xeon).", "RPBE single point in our DFT code, with a search for lower electronic states, 5 runs (122 to 168 atoms): 27 to 68 s each on 16 vCPUs (AMD EPYC, AMD EPYC 9755).", "HSE06-D3(BJ) single point in our DFT code, with a search for lower electronic states, 3 runs (122 to 126 atoms): 11 to 13 s each on one H200.", "ωB97M-V single point in our DFT code, with a search for lower electronic states, 3 runs (122 to 126 atoms): 25 to 26 s each on one H200.", "HSE06-D3(BJ) single point in our DFT code, with a search for lower electronic states (154 atoms): 463 s on 16 vCPUs (AMD EPYC).", "ωB97M-V single point in our DFT code, with a search for lower electronic states (154 atoms): 1,231 s on 16 vCPUs (Intel Xeon).", "HSE06-D3(BJ) single point in our DFT code, with a search for lower electronic states (168 atoms): 17 s on one H100.", "ωB97M-V single point in our DFT code, with a search for lower electronic states (168 atoms): 30 s on one H100.", "search for a molecule's low forms with the learned potential OrbMol-v2, 4 runs (2 to 46 atoms): 16 to 192 s each on 8 vCPUs (AMD EPYC, Intel Xeon).", "r²SCAN+rVV10 relaxation of a molecule in our DFT code, with the learned potential OrbMol-v2 choosing the steps, 5 runs (2 to 46 atoms): 12 to 126 s each on 16 vCPUs (AMD EPYC).", "r²SCAN+rVV10 single point of a molecule in our DFT code, with a search for lower electronic states, 4 runs (2 to 16 atoms): 29 to 47 s each on 8 vCPUs (AMD EPYC).", "rev-vdW-DF2 single point of a molecule in our DFT code, with a search for lower electronic states, 3 runs (2 to 16 atoms): 18 to 47 s each on 8 vCPUs (AMD EPYC).", "RPBE single point of a molecule in our DFT code, with a search for lower electronic states, 3 runs (2 to 16 atoms): 9 to 29 s each on 8 vCPUs (AMD EPYC).", "HSE06-D3(BJ) single point of a molecule in our DFT code, with a search for lower electronic states, 2 runs (16 to 46 atoms): 27 to 147 s each on 16 vCPUs (AMD EPYC).", "ωB97M-V single point of a molecule in our DFT code, with a search for lower electronic states (16 atoms): 129 s on 16 vCPUs (AMD EPYC).", "HSE06-D3(BJ) single point of a molecule in our DFT code, with a search for lower electronic states, 2 runs (2 to 4 atoms): 19 to 20 s each on 8 vCPUs (AMD EPYC).", "ωB97M-V single point of a molecule in our DFT code, with a search for lower electronic states, 2 runs (2 to 4 atoms): 63 to 66 s each on 8 vCPUs (AMD EPYC).", "r²SCAN+rVV10 single point of a molecule in our DFT code, with a search for lower electronic states (46 atoms): 91 s on 16 vCPUs (AMD EPYC).", "rev-vdW-DF2 single point of a molecule in our DFT code, with a search for lower electronic states (46 atoms): 65 s on 16 vCPUs (Intel Xeon).", "RPBE single point of a molecule in our DFT code, with a search for lower electronic states (46 atoms): 68 s on 16 vCPUs (Intel Xeon).", "a run of our DFT code that needed more memory (46 atoms): 228 s on 16 vCPUs (Intel Xeon).", "ωB97M-V single point of a molecule in our DFT code, with a search for lower electronic states (46 atoms): 664 s on 32 vCPUs (AMD EPYC 9755)."]}